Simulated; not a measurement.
{"formula": "Y2Pt4GaGe3", "space_group": "P-4m2", "property": "Bader charges", "method": {"name": "r²SCAN, with Bader's analysis of the density", "program": "our DFT code", "known_error": "In our tests on over 100 crystals, our DFT code's and VASP's mean charges of an element differed by 0.01 e in the median, and by about 0.3 e at most, in perchlorates, where our DFT code's match a calculation with all the electrons."}, "notes": ["Sites are numbered by element in the order of the structure's list, and are given only where an element's atoms differ by 0.05 e or more.", "A Bader charge is not an oxidation state: in a salt it's usually smaller, and in an alloy it also counts how the atoms share the space.", "Our own script averages the atoms' charges, and gives any maximum of the density on a bond between two like atoms of a non-metal or metalloid to those atoms.", "Electrons between the atoms, as in an electride, count as an atom's unless the density has a maximum there.", "The values leave out spin–orbit coupling."], "values": {"mean_charges_e": {"Y": 1.83, "Pt": -1.25, "Ga": 0.52, "Ge": 0.28}, "charges_of_unlike_sites_e": {"Pt1": -0.95, "Pt2": -0.95, "Pt3": -1.56}, "mean_basin_volumes_Å3": {"Y": 15.6, "Pt": 23.2, "Ga": 13.5, "Ge": 15.3}}, "structure": {"cell": {"a": 4.238, "c": 10.217}, "sites": [["Y", "2g", 0, 0.5, 0.2506], ["Pt", "1a", 0, 0, 0], ["Pt", "1b", 0.5, 0.5, 0], ["Pt", "2g", 0, 0.5, 0.6312], ["Ga", "1c", 0.5, 0.5, 0.5], ["Ge", "1d", 0, 0, 0.5], ["Ge", "2g", 0, 0.5, 0.8667]], "relaxed_in": "r²SCAN", "starting_structure": "a calculated one from the Alexandria database"}, "ground_state": {"method": "r²SCAN", "program": "our DFT code", "energy_above_hull_meV_per_atom": 4, "magnetic_order": "none"}, "run_times": {"this_property": ["Our DFT code, r²SCAN single point with Bader charges (10 atoms, 486 k-points): 42 s on 4 vCPUs (AMD EPYC)."]}}